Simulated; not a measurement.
{"formula": "CaCuSF", "space_group": "P4/nmm", "property": "point defect", "of": {"defect": "Cu vacancy"}, "method": {"name": "r²SCAN supercell at one k-point, searched from several starting structures in PBEsol, corrected for its size, and set against HSE06's band edges", "program": "VASP 6.6.1, with our DFT code for the band edges and the permittivity, and pydefect 0.10.1 for the correction"}, "notes": ["Charges from +1 to −1 were calculated, in a supercell of 64 atoms whose images lie 10.7 Å apart. There, at one mean-value k-point, away from Γ, VASP relaxed seven defect structures with PBEsol, and then, with r²SCAN, the best at each charge that the defect held. A relaxation stops, often at its first step in the second functional, once it is predicted to gain under 4 meV more in the first or 8 meV in the second, and that gain is counted. One that runs out of steps may have up to 50 meV left. The size correction (after Kumagai and Oba) uses a static permittivity of 12.2 to 14.8 by axis.", "The remaining notes are on the crystal's structure and ground state.", "r²SCAN puts Cu's and Ag's filled d levels too high, so such a compound's gap is typically 0.6 to 1.1 eV too narrow, and can close."], "caution": "Some of these results are doubtful; see the notes after them.", "values": {"host_band_gap_eV": 2.9, "stable_charges": [0, -1], "transition_levels": [{"charges": "0/-1", "above_valence_band_eV": 0.11, "below_conduction_band_eV": 2.79, "kind": "shallow acceptor"}], "formation_energy_with_fermi_level_at_valence_band_top_eV": {"0": 0.86, "-1": 0.97}, "formation_energy_with_fermi_level_in_mid_gap_eV": -0.48, "growth_for_these_energies": {"favours_the_defect": "most", "chemical_potentials_from_elements_at_0_K_eV": {"Cu": 0.0}, "in_equilibrium_with": ["elemental Cu"]}}, "structure": {"origin_choice": 2, "cell": {"a": 3.784, "c": 8.382}, "sites": [["Ca", "2c", 0.25, 0.25, 0.3402], ["Cu", "2a", 0.75, 0.25, 0], ["S", "2c", 0.25, 0.25, 0.8247], ["F", "2b", 0.75, 0.25, 0.5]], "relaxed_in": "r²SCAN", "starting_structure": "a calculated one, made by putting other elements into a structure from the Materials Project or the Crystallography Open Database and relaxing it with the learned potential PET-OMat"}, "ground_state": {"method": "r²SCAN", "program": "our DFT code", "energy_above_hull_meV_per_atom": 3, "magnetic_order": "none"}, "notes_on_the_results": {"notes": ["Aligned by the mean electrostatic potential, HSE06's valence-band top lies 0.68 eV below r²SCAN's, and its conduction-band bottom 0.11 eV above r²SCAN's, whose gap is 2.11 eV with the supercell's settings. Unless it is said below, a deep level stays put while those edges move, so its depth changes by that edge's shift.", "The level (0/−1) is shallow: no deeper state of its hole was found by a search that began in PBEsol, and a hydrogen-like model with a calculated band mass of 1.6 free-electron masses binds it by roughly 0.11 eV.", "At a charge of −1, its 4 nearest S (at first 2.40 Å away) move about 0.05 Å outwards, and its 4 nearest Cu (at first 2.68 Å away) move about 0.1 Å inwards.", "These energies put the crystal 3 meV per atom above its competing phases of other formulas, which is within the functional's error, so it is taken as level with them, which narrows the chemical potentials' range or fixes them.", "F₂ is taken as no richer than at 1000 K and 1 bar, and all else is at 0 K. With the Fermi level less than 1.93 eV below the conduction-band bottom its energy is below zero, so it would form until it had pushed the Fermi level back.", "HSE06 often makes so wide a gap too narrow, by a few tenths of an eV or, in the widest, by over 2 eV, so levels may lie further from one edge or both than is given, and one just inside the true gap may be missed. The edges' error also passes into the formation energies of charged states, and of those with a shallow or localised carrier."], "on_the_method": {"known_error": "This sort of defect wasn't checked systematically, but donors' levels deeper than 0.1 eV were 0.4 eV from measured ones on average, and anion vacancies' 0.6 eV; formation energies were 0.5 eV off for Schottky and Frenkel pairs, nearly all in halides, and a like calculation of neutral oxygen vacancies was 0.8 eV off."}}, "run_times": {"this_property": ["Our DFT code, r²SCAN single point (8 atoms, 72 k-points): 7 s on 4 vCPUs (AMD EPYC).", "Our DFT code, HSE06 single point (8 atoms, 72 k-points): 14 s on 16 vCPUs (AMD EPYC).", "Our DFT code, r²SCAN single point with band energies (8 atoms, 144 k-points, bands at 4 k-points): 9 s on 4 vCPUs (AMD EPYC).", "Our DFT code, r²SCAN DFPT Γ-point phonons, permittivity and Born charges with their ground state (8 atoms, 128 k-points, further k-points of its own for the field's response): 27 s on 16 vCPUs (AMD EPYC).", "pydefect, finite-size charge corrections, 7 runs: 1 to 3 s each on 4 vCPUs (AMD EPYC), summing to 10 s.", "Its runs, timed or not, include those on the perfect crystal, and any on an element, but not those behind its hull of competing phases."]}}